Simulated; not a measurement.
{"formula": "Ti2Ni5Pt", "space_group": "Pbam", "property": "plasma frequency and Fermi velocity", "method": {"name": "r²SCAN", "program": "The DFT code and BoltzTraP2 26.3.1", "known_error": "In our tests on 28 metals, its plasma frequencies missed the measured ones by 13% in the median and were mostly too high, most of all in the magnets Fe and FeSn, at 1.7 and 2.6 times the measured."}, "notes": ["BoltzTraP2 interpolated the bands from 198 irreducible k-points. The sums over the Fermi surface are at 300 K, without spin–orbit coupling. The plasma frequency is Drude's, unscreened. All electrons are taken to have one mean free path λ, which isn't calculated. Correlations that make electrons heavier are left out."], "structure": {"cell": {"a": 5.164, "b": 10.313, "c": 3.621}, "sites": [["Ti", "4g", 0.239, 0.1307, 0], ["Ni", "2b", 0, 0, 0.5], ["Ni", "4g", 0.2432, 0.8712, 0], ["Ni", "4h", 0.0017, 0.2482, 0.5], ["Pt", "2d", 0, 0.5, 0.5]], "relaxed_in": "r²SCAN", "starting_structure": "a calculated one from the Alexandria database"}, "values": {"plasma_frequency_eV": 2.33, "rms_fermi_velocity_1e5_m_per_s": 3.71, "resistivity_times_mean_free_path_1e-16_ohm_m2": 43.0, "lowest_plasma_frequency_eV": 2.18, "highest_plasma_frequency_eV": 2.44, "resistivity_times_mean_free_path_along_best_axis_1e-16_ohm_m2": 39.6, "resistivity_times_mean_free_path_along_worst_axis_1e-16_ohm_m2": 49.3}, "ground_state": {"method": "r²SCAN", "program": "dft", "energy_above_hull_meV_per_atom": 13, "magnetic_order": "none"}, "notes_on_the_results": {"notes": ["The plasma frequency is 2.44 eV along c, 2.36 along a and 2.18 along b, with a root mean square of 2.33. On their own k-mesh, these sums have 0.18 states per eV and atom at the Fermi level.", "The resistivity times λ is 39.6 × 10⁻¹⁶ Ω m² along c, 41.3 along a and 49.3 along b, with a harmonic mean of 43.0."]}, "run_times": {"this_property": ["r²SCAN single point with band energies, 3 runs (16 atoms, 240 k-points): from 15 s (bands at 88 k-points) to 65 s (bands at 198 k-points) on 16 vCPUs, summing to 1.7 min.", "BoltzTraP2, band interpolation and Boltzmann transport, 2 runs (16 atoms, 12 bands): 8 s (88 irreducible k-points) and 8 s (198 irreducible k-points) on 4 vCPUs (AMD EPYC).", "Together these used 28 vCPU-minutes."]}}